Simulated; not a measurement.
{"formula": "Ba2CoF6", "space_group": "P-1", "property": "band gap and magnetic moments under pressure", "method": {"name": "r²SCAN+U (U = 2.3 eV on Co), from cells of slightly less and more volume with the shape and atoms relaxed, at 0 K", "program": "dft", "known_error": "In our tests of r²SCAN on nine mostly stiff crystals without moments, the gap's dE/d ln V was on average 1.0 eV from the measured one and its dE/dP 7 meV per GPa, though a soft crystal's error per GPa can be many times that, and those tests say nothing of a magnet's slopes."}, "notes": ["The remaining notes are on the crystal's structure and ground state.", "The crystal's structure is within 0.1 Å of space group Cmce.", "In our tests on five chlorides and bromides, the gap in r²SCAN with a U was up to 1.5 eV too narrow. We have tested no fluoride, whose gap may be several eV too narrow.", "r²SCAN+U can choose the wrong magnetic order, or give one to a crystal that really has none.", "With a U, an order of the d orbitals can distort a crystal far more than it really does."], "caution": "Some of these results are doubtful; see the notes after them.", "structure": {"cell": {"a": 5.771, "b": 5.772, "c": 8.658, "alpha": 109.36, "beta": 90.04, "gamma": 90.17}, "sites": [["Ba", "2i", 0.0014, 0.3468, 0.6961], ["Ba", "2i", 0.4995, 0.1516, 0.3018], ["Co", "1a", 0, 0, 0], ["Co", "1e", 0.5, 0.5, 0], ["F", "2i", 0.0017, 0.1195, 0.2403], ["F", "2i", 0.1982, 0.6982, 0], ["F", "2i", 0.2499, 0.5017, 0.4997], ["F", "2i", 0.2505, 0.0013, 0.5001], ["F", "2i", 0.3055, 0.1931, 0.9974], ["F", "2i", 0.4994, 0.3816, 0.7599]], "relaxed_in": "r²SCAN+U (U = 2.3 eV on Co)", "starting_structure": "a guess, made by putting other elements into another crystal's structure, and relaxing or resizing it with learned potentials"}, "values": {"gap_slope_with_pressure_meV_per_GPa": -12.7, "gap_slope_with_log_volume_eV": 0.89, "least_direct_gap_slope_with_log_volume_eV": 0.9, "log_moment_slope_with_log_volume": 0.02, "hydrostatic_bulk_modulus_GPa": 70.0}, "ground_state": {"method": "r²SCAN+U", "program": "dft", "energy_above_hull_meV_per_atom": 2, "band_gap_eV": 3.87, "magnetic_order": "ferrimagnetic"}, "notes_on_the_results": {"notes": ["With 2% less and more volume (steps of 0.02 in ln V), and the shape and atoms relaxed, in the same magnetic order, the pressure changes by +1.46 and −1.34 GPa, which is a bulk modulus of 70.0 GPa. Each 1% of volume changes a by 0.31%, b by 0.31% and c by 0.38%, and the angles too.", "The r²SCAN+U gap changes by −18 meV when squeezed and by +18 meV when stretched, so dE/d ln V is 0.89 eV and dE/dP is −12.7 meV per GPa.", "The gap stays direct, so the least direct gap has nearly the same slope.", "The integral of the spin density's size, which is 0.33 μB per atom, changes by −0.04% when squeezed and by +0.04% when stretched, so d ln m/d ln V is 0.02.", "A slope of under 1 eV in the volume is within the method's error, so even its sign is unsure.", "The remaining notes are on the crystal's structure and ground state.", "The crystal's relaxation began in space group Cmce with 18 atoms in the primitive cell, and didn't keep that symmetry.", "Its opposed Co moments are equal, as in an antiferromagnet, and it counts as ferrimagnetic only because no symmetry relates their sites."]}, "run_times": {"this_property": ["r²SCAN+U relaxation in a fixed cell, 11 runs (18 atoms, 160 k-points, spin-polarised): from 52 s (1 step) to 2.7 min (4 steps) on 16 vCPUs, summing to 18 min.", "r²SCAN+U single point with band energies, 3 runs (18 atoms, 160 k-points, bands at 83 k-points, spin-polarised): 49 to 90 s each on 16 vCPUs (Intel Xeon), summing to 3.3 min.", "Together these used 5.6 vCPU-hours."]}}